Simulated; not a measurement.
{"formula": "Tl2UGeS4", "space_group": "P2/m", "property": "band gap", "method": {"name": "HSE06, without phonons or spin–orbit coupling", "program": "dft", "known_error": "We have no test on such magnets, and in our tests on four magnetic dioxides of actinides HSE06 missed the measured gap by 0.3 eV on average."}, "notes": ["Whether the gap is direct is judged in the zone of the magnetic cell, which is twice as large as the crystal's primitive cell and folds its bands.", "Spin–orbit coupling, which is left out, may narrow this gap.", "In our tests on 202 insulators with thallium, it took 0.15 eV off the gap in the median, and up to 1.0.", "HSE06 with spin–orbit coupling isn't set up here for magnets.", "The remaining notes are on the crystal's structure and ground state.", "A partly filled 5f shell has several states in r²SCAN, and a calculation can end in one that is up to 0.1 eV per atom above the lowest, with another gap and another ranking of the magnetic orders.", "The ground state's moments on uranium are the spins alone, without the orbital moments that spin–orbit coupling brings. The real moments on uranium, and their order, may be quite different, or they may vanish.", "r²SCAN puts the filled 5f levels of uranium too high and the empty ones too low, so the real gap may be much wider than r²SCAN's.", "r²SCAN+rVV10 can choose the wrong magnetic order, or give one to a crystal that really has none."], "caution": "The crystal's structure or ground state is in some doubt; see the notes after the results.", "structure": {"cell": {"a": 6.888, "b": 4.029, "c": 7.647, "beta": 107.22}, "sites": [["Tl", "1a", 0, 0, 0], ["Tl", "1e", 0.5, 0.5, 0], ["U", "1f", 0, 0.5, 0.5], ["Ge", "1g", 0.5, 0, 0.5], ["S", "2m", 0.2327, 0, 0.6979], ["S", "2n", 0.2617, 0.5, 0.3053]], "relaxed_in": "r²SCAN+rVV10", "starting_structure": "a calculated one from the Alexandria database"}, "values": {"band_gap_eV": 1.48, "gap_type": "indirect", "least_direct_gap_eV": 1.81, "band_gap_with_spin_orbit_eV": null}, "ground_state": {"method": "r²SCAN+rVV10", "program": "dft", "energy_above_hull_meV_per_atom": 58, "band_gap_eV": 0.52, "magnetic_order": "antiferromagnetic", "kind_of_order_is_decided_in_this_method": false}, "notes_on_the_results": {"notes": ["The remaining notes are on the crystal's structure and ground state.", "The magnetic order is undecided, since the lowest states are too close to rank with confidence.", "The gap depends on the order: in r²SCAN+rVV10 and on the same k-points, another state, with a net moment of 2.0 μB per formula unit, has a gap that is 0.06 eV narrower."]}, "run_times": {"this_property": ["HSE06 single point with band energies, 2 runs (16 atoms, 18 k-points, bands at 6 k-points, spin-polarised): 9.2 to 29 min each on 16 vCPUs (Intel Xeon).", "PBEsol+U single point, 3 runs (16 atoms, 8 k-points, spin-polarised): 18 s to 3.5 min each on 4 vCPUs (Intel Xeon), summing to 5.0 min.", "PBEsol+U search for the lowest filling of the orbitals (16 atoms, 8 k-points, spin-polarised, light settings): 5.4 min on 4 vCPUs (Intel Xeon).", "Together these used 11 vCPU-hours."]}}